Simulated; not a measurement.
{"material": "amorphous SiO₂/largely crystalline HfO₂ with an oxide layer of 50% Sc and 50% Te", "family": "dipole layers between amorphous silica and largely crystalline hafnia", "design": {"dopant": "Sc", "codopant": "Te", "share": 50}, "added_cations_1e14_per_cm2": {"Sc": 3.63, "Te": 3.63}, "method": "Learned potentials made this structure. NEP89 quenched the two films, and PET-MAD relaxed them, and then, with every mass set to 25 u, melted the middle of the stack at 5000 K, held it at 3200 K for 4.5 ps, cooled it to 1400 K in 9 ps and then to 100 K, and relaxed it. r²SCAN at 500 eV (PAW, Γ point, dipole correction) then relaxed it for up to 12 steps, towards 0.12 eV/Å. Atoms tagged 0 stayed where the potentials put them, and those tagged 2 moved as one body. The undoped stacks' and crystalline oxides' values were calculated beforehand in the DFT code, with the same PAW files. A threshold shift is the vacuum step of a blank, which is the same stack with a layer of HfO₂, less this stack's.", "check_against_measurements": "This method missed its check: for six elements, differences between mean shifts were 0.32 V off, where 0.25 was allowed and predicting no change gives 0.44. That supports a large change's direction, and not its size. The other quantities are unchecked. Measured with Sc alone, in other stacks: −0.05 V for a whole film of its oxide, with fixed charge taken out (Adachi et al., ECS Transactions 11(4), 157, 2007). No measured shift was compared for Te.", "limits": "There is no silicon channel, gate metal or fixed charge, and the layer was put at the interface by hand. The potentials have no explicit long-range electrostatics. PET-MAD's energies favour large dipoles more than r²SCAN's do, so it probably exaggerates differences between layers. The slab's free faces can set its gap. The melt's height is fixed by an assumed volume for each oxide, which the added thickness mostly repeats.", "note": "This is one small glass. Its step scatters from glass to glass by 0.6 to 1.2 V, depending on the layer, so only the mean of many is a prediction. A state's shares are as the DFT code divides it among the atoms, and another division would give other shares.", "zero_of_the_shifts": "The blank only adds HfO₂ to HfO₂, which should shift nothing, yet its vacuum step lies 0.26 ± 0.05 V from that of the stack with no layer, for an unknown cause. So the zero of these shifts is unsure by about that much, and those from the blank were mostly more negative than the measured ones.", "threshold_shift_of_all_cells_V": {"mean": -0.511, "standard_error": 0.065, "cells": 126, "mean_from_the_stack_with_no_layer": -0.248}, "r2SCAN": {"vacuum_step_hafnia_less_silica_eV": -0.549, "slab_gap_eV": 3.342, "highest_filled_state_shares": {"O": 0.95, "Si": 0.0, "Hf": 0.05, "Te": 0.0, "Sc": 0.0}, "lowest_empty_state_shares": {"O": 0.44, "Si": 0.01, "Hf": 0.03, "Te": 0.51, "Sc": 0.0}, "threshold_shift_V": -1.111, "largest_force_left_eV_per_angstrom": 0.09, "dopants": {"Sc": {"effective_coordination_number": 5.35, "oxygen_bond_angstrom": 2.097, "share_of_its_oxygens_on_Si": 0.16, "share_of_its_oxygens_on_Hf": 0.79}, "Te": {"effective_coordination_number": 2.97, "oxygen_bond_angstrom": 1.877, "share_of_its_oxygens_on_Si": 0.08, "share_of_its_oxygens_on_Hf": 0.67}}, "Si_O_Si_bridges": 46, "oxygens_on_one_Si": 4, "O_O_bonds": 0}, "structure_from_the_learned_potentials": {"cell_angstrom": [10.5, 10.5, 29.0], "elements": "O O O O O O Si O O O O Si O Si O O O O O O Si Si O O O Si O O Si Si O O Si O O O Si Si O O O Si O Si O Si O O O O O Si Si Si O O Si Si O Si O Si O Si O O O Si O O O Si O Hf Hf O O Hf O Hf Hf O O Hf O O Hf O O O O O Hf Hf Hf O O O O O O Hf O Hf O O O Hf O Hf O Hf Hf Hf O O Hf O O O O O O Hf O O O O O O O O Hf O O O Hf Hf O O Hf Hf O O Te O Te Sc Te Sc O O O O O O Sc Sc O O O O O O Te O", "tags": "0111001010010010101010111001010000101100101101000110011100100100110111011222112211222222211111112221222212221112211111212111122211211221212221111111111111111111111111", "positions_angstrom": [[5.513, 0.102, 5.324], [9.744, 0.612, 9.656], [0.087, 6.413, 11.921], [6.274, 6.884, 9.955], [1.048, 9.253, 6.088], [4.401, 6.578, 8.213], [4.317, 3.399, 9.454], [0.268, 1.223, 5.283], [5.536, 0.417, 12.433], [9.171, 1.807, 7.269], [7.974, 6.078, 5.155], [4.317, 0.455, 13.488], [6.774, 4.021, 6.134], [9.333, 6.546, 7.897], [7.994, 0.222, 11.64], [2.059, 8.61, 8.402], [9.609, 8.781, 11.013], [5.366, 3.629, 8.215], [9.4, 6.639, 9.51], [2.837, 3.448, 8.775], [5.155, 7.656, 9.104], [8.251, 4.642, 5.934], [4.476, 4.526, 10.616], [8.077, 6.687, 11.826], [4.132, 3.97, 13.267], [6.03, 10.327, 8.338], [4.247, 4.987, 6.17], [6.258, 0.044, 9.893], [10.263, 1.562, 8.422], [2.586, 8.884, 9.897], [8.074, 7.434, 7.342], [4.642, 2.486, 5.916], [9.298, 1.867, 5.649], [9.106, 3.44, 5.212], [10.339, 0.592, 12.287], [2.879, 0.58, 5.823], [6.51, 10.159, 11.442], [1.575, 6.29, 11.265], [4.71, 0.629, 7.798], [7.489, 8.835, 5.228], [3.138, 1.183, 12.636], [4.408, 0.924, 6.208], [1.756, 7.817, 10.766], [2.932, 1.369, 11.039], [7.22, 0.104, 7.285], [4.25, 5.083, 12.149], [5.75, 8.758, 8.101], [9.016, 5.047, 7.323], [2.831, 7.26, 6.267], [1.768, 2.515, 10.94], [2.454, 10.428, 10.4], [1.318, 0.357, 6.204], [1.547, 7.996, 6.994], [1.52, 3.567, 9.707], [2.831, 5.93, 12.199], [1.407, 5.114, 10.15], [7.268, 7.373, 5.909], [4.265, 6.544, 6.591], [6.386, 8.614, 11.856], [5.257, 3.793, 6.602], [1.049, 0.831, 7.741], [6.524, 7.039, 11.546], [5.643, 7.14, 5.948], [7.098, 10.354, 5.673], [4.251, 1.966, 10.27], [4.137, 8.448, 10.083], [0.276, 7.023, 7.277], [9.458, 10.39, 11.081], [5.503, 6.126, 12.39], [0.189, 3.031, 8.975], [8.124, 0.929, 5.011], [9.422, 7.152, 11.05], [3.935, 1.874, 17.966], [0.489, 1.919, 23.558], [0.489, 7.174, 23.556], [5.742, 3.072, 23.98], [0.278, 10.09, 18.308], [5.686, 3.11, 17.951], [9.243, 8.323, 23.981], [9.24, 9.759, 22.452], [0.429, 1.004, 19.828], [9.217, 9.965, 20.362], [2.234, 8.321, 23.982], [7.489, 7.175, 23.561], [7.488, 0.67, 21.972], [3.988, 0.669, 21.97], [2.239, 4.508, 22.459], [5.74, 8.323, 23.989], [9.24, 5.881, 23.93], [5.768, 4.961, 20.413], [5.862, 1.988, 19.697], [2.239, 4.682, 20.287], [5.875, 8.924, 18.374], [1.966, 8.686, 18.599], [7.594, 0.892, 19.896], [4.971, 7.083, 18.554], [7.492, 3.396, 22.165], [3.989, 5.921, 21.974], [0.492, 5.912, 21.977], [10.048, 0.826, 15.066], [0.491, 3.386, 22.167], [3.988, 7.172, 23.561], [5.736, 0.632, 23.926], [2.238, 9.756, 22.451], [2.178, 10.004, 20.255], [0.489, 8.636, 22.158], [2.242, 5.879, 23.931], [5.741, 4.512, 22.455], [0.207, 7.857, 19.492], [3.952, 0.766, 19.771], [2.489, 7.198, 19.914], [5.739, 9.76, 22.457], [9.243, 4.51, 22.458], [7.534, 5.772, 19.753], [1.857, 6.92, 17.416], [9.289, 4.972, 20.388], [0.897, 0.668, 16.526], [5.703, 9.94, 20.224], [2.237, 3.068, 23.988], [2.044, 9.539, 16.628], [3.99, 3.394, 22.17], [10.111, 5.603, 15.7], [9.192, 2.011, 19.786], [3.97, 5.862, 19.857], [4.047, 4.558, 18.315], [9.238, 0.629, 23.925], [3.99, 8.643, 22.172], [0.488, 0.662, 21.973], [5.713, 10.083, 16.63], [6.861, 4.805, 18.073], [7.488, 5.922, 21.977], [0.804, 2.029, 17.942], [9.096, 8.665, 18.656], [9.24, 3.071, 23.985], [5.737, 5.881, 23.929], [7.625, 9.649, 14.729], [7.49, 1.926, 23.554], [0.6, 5.943, 19.852], [7.488, 8.643, 22.17], [2.238, 0.627, 23.923], [3.988, 1.922, 23.555], [6.803, 0.86, 15.485], [2.282, 1.999, 20.027], [7.422, 7.744, 19.421], [9.744, 1.921, 13.588], [3.891, 9.658, 18.39], [8.107, 7.949, 15.361], [2.335, 3.315, 18.505], [9.563, 4.695, 17.2], [3.711, 3.249, 15.042], [6.732, 7.522, 16.613], [0.678, 4.628, 18.257], [2.276, 4.462, 15.857], [9.349, 8.603, 16.598], [5.211, 3.944, 16.101], [7.09, 2.029, 17.001], [3.777, 10.462, 16.207], [5.308, 5.886, 16.872], [9.138, 6.258, 18.241], [4.982, 1.429, 14.702], [3.843, 9.702, 14.315], [7.925, 1.889, 13.936], [2.461, 1.537, 15.669], [3.968, 6.646, 15.656], [2.093, 6.35, 15.634], [7.636, 10.106, 18.332]]}, "structure_after_r2SCAN": {"cell_angstrom": [10.5, 10.5, 29.0], "elements": "O O O O O O Si O O O O Si O Si O O O O O O Si Si O O O Si O O Si Si O O Si O O O Si Si O O O Si O Si O Si O O O O O Si Si Si O O Si Si O Si O Si O Si O O O Si O O O Si O Hf Hf O O Hf O Hf Hf O O Hf O O Hf O O O O O Hf Hf Hf O O O O O O Hf O Hf O O O Hf O Hf O Hf Hf Hf O O Hf O O O O O O Hf O O O O O O O O Hf O O O Hf Hf O O Hf Hf O O Te O Te Sc Te Sc O O O O O O Sc Sc O O O O O O Te O", "tags": "0111001010010010101010111001010000101100101101000110011100100100110111011222112211222222211111112221222212221112211111212111122211211221212221111111111111111111111111", "positions_angstrom": [[5.513, 0.102, 5.324], [9.785, 0.594, 9.639], [0.11, 6.416, 11.922], [6.32, 6.928, 9.942], [1.048, 9.253, 6.088], [4.401, 6.578, 8.213], [4.322, 3.402, 9.451], [0.268, 1.223, 5.283], [5.705, 0.586, 12.376], [9.171, 1.807, 7.269], [7.974, 6.078, 5.155], [4.563, 0.631, 13.509], [6.774, 4.021, 6.134], [9.333, 6.546, 7.897], [8.115, 0.233, 11.625], [2.059, 8.61, 8.402], [9.692, 8.773, 10.987], [5.366, 3.629, 8.215], [9.411, 6.63, 9.506], [2.837, 3.448, 8.775], [5.168, 7.654, 9.101], [8.251, 4.642, 5.934], [4.498, 4.548, 10.586], [8.1, 6.744, 11.823], [4.316, 4.008, 13.237], [6.03, 10.327, 8.338], [4.247, 4.987, 6.17], [6.333, 0.076, 9.868], [10.263, 1.562, 8.422], [2.606, 8.872, 9.9], [8.074, 7.434, 7.342], [4.642, 2.486, 5.916], [9.298, 1.867, 5.649], [9.106, 3.44, 5.212], [10.512, 0.53, 12.257], [2.879, 0.58, 5.823], [6.618, 10.229, 11.42], [1.599, 6.266, 11.276], [4.71, 0.629, 7.798], [7.489, 8.835, 5.228], [3.287, 1.196, 12.649], [4.408, 0.924, 6.208], [1.798, 7.779, 10.753], [3.002, 1.347, 11.063], [7.22, 0.104, 7.285], [4.311, 5.113, 12.117], [5.75, 8.758, 8.101], [9.016, 5.047, 7.323], [2.831, 7.26, 6.267], [1.817, 2.481, 10.954], [2.501, 10.412, 10.421], [1.318, 0.357, 6.204], [1.547, 7.996, 6.994], [1.534, 3.535, 9.729], [2.854, 5.886, 12.202], [1.399, 5.074, 10.185], [7.268, 7.373, 5.909], [4.265, 6.544, 6.591], [6.418, 8.693, 11.844], [5.257, 3.793, 6.602], [1.049, 0.831, 7.741], [6.555, 7.118, 11.533], [5.643, 7.14, 5.948], [7.098, 10.354, 5.673], [4.284, 1.966, 10.25], [4.157, 8.442, 10.081], [0.276, 7.023, 7.277], [9.57, 10.381, 11.079], [5.504, 6.218, 12.34], [0.194, 3.018, 9.002], [8.124, 0.929, 5.011], [9.458, 7.159, 11.044], [4.494, 2.125, 17.879], [1.089, 2.222, 23.529], [1.089, 7.476, 23.527], [6.342, 3.375, 23.951], [0.806, 10.358, 18.305], [6.259, 3.356, 17.868], [9.843, 8.626, 23.952], [9.84, 10.062, 22.423], [0.997, 1.287, 19.803], [9.789, 10.242, 20.332], [2.834, 8.624, 23.953], [8.089, 7.478, 23.532], [8.089, 0.972, 21.943], [4.588, 0.972, 21.941], [2.839, 4.811, 22.43], [6.34, 8.626, 23.96], [9.84, 6.184, 23.901], [6.358, 5.242, 20.379], [6.436, 2.243, 19.617], [2.832, 4.955, 20.25], [6.441, 9.189, 18.349], [2.514, 8.967, 18.612], [8.173, 1.146, 19.871], [5.559, 7.34, 18.521], [8.093, 3.698, 22.136], [4.589, 6.224, 21.945], [1.092, 6.215, 21.948], [10.535, 1.179, 14.985], [1.091, 3.689, 22.138], [4.589, 7.474, 23.532], [6.336, 0.934, 23.897], [2.838, 10.059, 22.422], [2.747, 10.293, 20.232], [1.089, 8.939, 22.129], [2.842, 6.182, 23.902], [6.341, 4.815, 22.426], [0.76, 8.122, 19.488], [4.532, 1.056, 19.734], [3.069, 7.465, 19.88], [6.339, 10.063, 22.428], [9.843, 4.813, 22.43], [8.115, 6.049, 19.718], [2.379, 7.204, 17.411], [9.872, 5.26, 20.352], [1.342, 0.902, 16.495], [6.291, 10.215, 20.194], [2.837, 3.371, 23.959], [2.546, 9.82, 16.658], [4.59, 3.697, 22.141], [10.603, 5.835, 15.674], [9.757, 2.278, 19.738], [4.559, 6.124, 19.826], [4.636, 4.819, 18.283], [9.838, 0.932, 23.896], [4.59, 8.946, 22.143], [1.089, 0.965, 21.944], [6.226, 10.316, 16.59], [7.436, 5.038, 18.029], [8.088, 6.225, 21.948], [1.365, 2.272, 17.905], [9.664, 8.934, 18.626], [9.84, 3.374, 23.956], [6.337, 6.184, 23.9], [8.164, 9.889, 14.711], [8.09, 2.228, 23.525], [1.2, 6.219, 19.836], [8.088, 8.946, 22.141], [2.838, 0.929, 23.894], [4.588, 2.224, 23.526], [7.219, 1.079, 15.372], [2.878, 2.283, 19.974], [7.992, 8.018, 19.395], [10.106, 2.043, 13.411], [4.454, 9.927, 18.385], [8.692, 8.208, 15.334], [2.892, 3.594, 18.439], [10.11, 4.948, 17.193], [4.132, 3.445, 15.107], [7.324, 7.773, 16.569], [1.226, 4.896, 18.239], [2.802, 4.738, 15.95], [9.919, 8.905, 16.553], [5.713, 4.2, 16.043], [7.588, 2.266, 16.841], [4.268, 10.746, 16.276], [5.868, 6.125, 16.842], [9.677, 6.525, 18.189], [5.347, 1.631, 14.645], [4.222, 9.887, 14.403], [8.312, 2.052, 13.79], [2.907, 1.776, 15.658], [4.492, 6.905, 15.675], [2.637, 6.611, 15.654], [8.2, 10.37, 18.291]]}, "run_times": ["melt and quench of 2 cells with the learned potential PET-MAD, 64 runs (166 atoms): 2,055 to 4,814 s each on 4 vCPUs (AMD EPYC, Intel Xeon).", "r²SCAN relaxation, 128 runs (166 atoms): 116 to 928 s each on 16 vCPUs (AMD EPYC, Intel Xeon).", "HSE06 single point, 4 runs (166 atoms): 445 to 542 s each on 16 vCPUs (AMD EPYC)."]}